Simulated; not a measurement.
{"material": "amorphous SiO₂/largely crystalline HfO₂ with an oxide layer of 50% La and 50% Na, at 10.9×10¹⁴ cations/cm²", "family": "thinner and thicker dipole layers between amorphous silica and largely crystalline hafnia", "design": {"dopant": "Na", "codopant": "La", "share": 50, "cations": 12}, "added_cations_1e14_per_cm2": {"La": 5.44, "Na": 5.44}, "method": "Learned potentials made this structure. NEP89 quenched the two films, and PET-MAD relaxed them, and then, with every mass set to 25 u, melted the middle of the stack at 5000 K, held it at 3200 K for 4.5 ps, cooled it to 1400 K in 9 ps and then to 100 K, and relaxed it. r²SCAN at 500 eV (PAW, Γ point, dipole correction) then relaxed it for up to 12 steps, towards 0.12 eV/Å. Atoms tagged 0 stayed where the potentials put them, and those tagged 2 moved as one body. The undoped stacks' and crystalline oxides' values were calculated beforehand in the DFT code, with the same PAW files. A threshold shift is the vacuum step of a blank, which is the same stack with a layer of HfO₂, less this stack's. The blank's layer has as many cations as this one. What HSE06 adds to the blank is taken from a blank with eight. No cell was tested for whether bonds still join the silica to the hafnia.", "check_against_measurements": "At this dose the method failed its check. With La, Al and Y, mean shifts from the blank were 0.37 V off, where predicting no shift gives 0.29, though the three came out in the measured order. From the stack with no layer, which wasn't the check's zero, they were 0.20 V off. The measured values were interpolated or scaled from other doses, and the other elements and quantities are unchecked at this one. Measured with La alone, in other stacks: −55 mV for each 10¹⁴/cm² (Suarez-Segovia et al., IEEE Electron Device Letters), and −0.35 V from a cap of unknown dose (Sato et al., VLSI Symposium 2008). No measured shift was compared for Na.", "limits": "There is no silicon channel, gate metal or fixed charge, and the layer was put at the interface by hand. The potentials have no explicit long-range electrostatics. PET-MAD's energies favour large dipoles more than r²SCAN's do, so it probably exaggerates differences between layers. The slab's free faces can set its gap. The melt's height is fixed by an assumed volume for each oxide, which the added thickness mostly repeats.", "note": "This is one small glass. Its step scatters from glass to glass by 0.6 to 1.2 V, depending on the layer, so only the mean of many is a prediction. A state's shares are as the DFT code divides it among the atoms, and another division would give other shares.", "zero_of_the_shifts": "The blank only adds HfO₂ to HfO₂, which should shift nothing, yet its vacuum step lies 0.41 ± 0.05 V from that of the stack with no layer, for an unknown cause. So the zero of these shifts is unsure by about that much, and those from the blank were mostly more negative than the measured ones.", "threshold_shift_of_all_cells_V": {"mean": -1.613, "standard_error": 0.081, "cells": 126, "mean_from_the_stack_with_no_layer": -1.198}, "r2SCAN": {"vacuum_step_hafnia_less_silica_eV": -0.083, "slab_gap_eV": 3.919, "highest_filled_state_shares": {"Si": 0.01, "O": 0.96, "Hf": 0.01, "La": 0.01, "Na": 0.01}, "lowest_empty_state_shares": {"Si": 0.0, "O": 0.46, "Hf": 0.51, "La": 0.02, "Na": 0.0}, "threshold_shift_V": -1.715, "largest_force_left_eV_per_angstrom": 0.09, "dopants": {"La": {"effective_coordination_number": 5.53, "oxygen_bond_angstrom": 2.424, "share_of_its_oxygens_on_Si": 0.52, "share_of_its_oxygens_on_Hf": 0.52}, "Na": {"effective_coordination_number": 4.51, "oxygen_bond_angstrom": 2.38, "share_of_its_oxygens_on_Si": 0.83, "share_of_its_oxygens_on_Hf": 0.3}}, "Si_O_Si_bridges": 40, "oxygens_on_one_Si": 16, "O_O_bonds": 0}, "structure_from_the_learned_potentials": {"cell_angstrom": [10.5, 10.5, 30.0], "elements": "Si O Si O O O O Si Si Si O Si Si O O O O O Si O O O Si Si O O Si O O Si Si O Si O O O O O Si O O Si O O O O O Si Si O O O O Si Si O O O O O O Si Si O O O O Si O Si O O O Hf Hf O Hf Hf O Hf Hf O O O O O O O O O Hf Hf Hf O O O O O O O Hf Hf Hf Hf O O O O Hf O O O Hf O O Hf O O O O O Hf O O O O O Hf O O O O Hf O Hf Hf Hf Hf O O O O O Hf O La O O O O La Na O La La Na O Na La O Na O Na O O Na O La", "tags": "111110010000110110011101010101100001001110000101001011000001110010111011222111211211211111222111121211121212111112122212112122121112111112111221111111111111111111111111", "positions_angstrom": [[6.866, 6.82, 9.784], [9.592, 4.357, 14.493], [1.645, 4.616, 10.612], [1.811, 7.989, 15.997], [7.23, 0.31, 9.874], [4.228, 0.771, 5.984], [3.615, 0.023, 8.338], [9.917, 6.578, 10.059], [8.544, 1.323, 6.099], [1.654, 8.799, 6.604], [7.317, 7.693, 6.081], [6.32, 3.353, 6.136], [8.96, 3.178, 13.574], [6.87, 3.463, 10.235], [10.498, 6.438, 8.525], [9.308, 9.552, 19.746], [10.366, 8.017, 10.552], [3.289, 8.769, 6.435], [4.272, 9.977, 6.953], [6.909, 8.324, 10.29], [3.627, 0.936, 12.105], [6.409, 9.909, 12.392], [1.027, 1.058, 5.815], [5.699, 2.956, 9.185], [3.034, 5.487, 8.001], [4.865, 1.758, 9.817], [7.544, 6.204, 6.723], [9.084, 9.471, 12.34], [8.376, 9.32, 7.964], [3.866, 0.736, 10.548], [6.482, 3.656, 11.912], [3.107, 3.1, 7.11], [0.102, 6.146, 6.945], [7.594, 2.522, 5.551], [7.888, 10.376, 5.684], [1.085, 9.905, 11.981], [9.104, 5.886, 6.416], [1.35, 9.315, 8.145], [3.152, 8.602, 15.216], [9.798, 0.036, 9.919], [0.203, 5.376, 10.844], [2.081, 4.222, 7.645], [1.308, 1.248, 7.42], [0.946, 4.78, 6.638], [2.177, 1.953, 5.037], [3.009, 10.229, 14.964], [8.712, 1.345, 7.744], [6.305, 9.735, 10.815], [7.343, 9.203, 6.684], [6.665, 4.953, 6.143], [9.853, 2.454, 12.458], [1.139, 9.95, 5.557], [4.698, 9.794, 10.451], [3.991, 5.569, 9.357], [8.544, 0.18, 8.868], [5.803, 9.532, 7.076], [6.145, 2.661, 7.614], [0.892, 7.412, 6.295], [7.179, 6.339, 8.302], [8.324, 6.23, 10.398], [1.477, 3.843, 9.145], [10.225, 9.504, 11.238], [2.012, 0.276, 8.532], [4.918, 3.121, 5.299], [2.856, 5.754, 10.524], [10.025, 1.533, 5.455], [2.251, 0.852, 10.018], [10.379, 5.67, 15.018], [4.642, 4.136, 9.219], [3.613, 2.255, 5.81], [5.23, 6.53, 9.821], [1.464, 5.502, 14.716], [1.95, 9.582, 23.114], [8.956, 7.911, 24.245], [0.217, 5.474, 22.636], [2.502, 4.206, 17.919], [8.961, 2.583, 22.048], [9.479, 1.328, 16.208], [8.966, 4.485, 23.142], [5.488, 10.049, 17.139], [5.556, 7.467, 20.168], [7.207, 6.666, 24.372], [3.935, 8.708, 20.421], [7.323, 1.079, 21.884], [5.454, 1.519, 23.819], [6.013, 8.337, 18.229], [5.453, 0.908, 20.326], [5.066, 6.029, 18.738], [3.733, 3.608, 21.307], [1.99, 6.847, 18.6], [3.697, 0.183, 23.652], [7.198, 0.183, 23.663], [5.454, 7.919, 24.238], [3.591, 1.148, 21.901], [3.601, 6.108, 20.708], [3.899, 5.774, 15.968], [0.297, 1.117, 17.819], [3.709, 9.105, 24.955], [6.266, 10.078, 15.355], [8.957, 1.515, 23.835], [0.217, 0.604, 19.72], [2.105, 6.094, 16.755], [3.51, 0.185, 19.999], [3.717, 5.478, 22.635], [7.056, 8.818, 20.626], [1.956, 1.519, 23.817], [0.196, 6.511, 20.72], [1.945, 7.012, 22.438], [5.553, 6.667, 16.778], [7.208, 6.212, 20.71], [8.534, 2.94, 17.39], [6.353, 4.699, 16.637], [1.925, 2.554, 21.994], [5.467, 4.491, 23.132], [7.208, 3.535, 21.56], [0.196, 0.181, 23.662], [5.447, 7.011, 22.432], [3.706, 6.664, 24.375], [7.013, 0.65, 18.058], [0.202, 9.101, 24.963], [5.156, 1.771, 16.393], [7.444, 0.227, 19.958], [7.196, 9.104, 24.963], [8.913, 6.661, 18.678], [1.966, 4.489, 23.133], [0.207, 6.66, 24.382], [8.968, 1.732, 20.075], [7.222, 5.475, 22.634], [0.19, 3.675, 21.4], [6.729, 7.118, 15.325], [0.036, 5.553, 16.691], [5.456, 9.584, 23.103], [6.458, 2.903, 17.389], [1.583, 9.564, 20.037], [3.892, 4.52, 19.315], [8.801, 7.589, 20.392], [5.511, 2.424, 21.908], [1.953, 7.914, 24.243], [5.37, 3.282, 19.01], [2.014, 1.722, 20.014], [0.245, 1.133, 21.857], [8.96, 7.008, 22.437], [8.95, 9.578, 23.117], [2.044, 7.606, 20.389], [3.746, 0.228, 18.047], [1.549, 1.666, 13.007], [6.221, 2.18, 12.399], [3.23, 2.767, 14.443], [3.375, 7.735, 13.862], [0.604, 1.794, 15.225], [2.577, 1.898, 16.555], [9.154, 3.676, 10.596], [5.413, 4.771, 12.278], [9.693, 4.605, 18.626], [3.495, 5.093, 13.622], [9.923, 8.145, 17.059], [7.905, 4.086, 12.644], [3.076, 8.744, 11.939], [7.808, 8.774, 14.23], [9.271, 9.953, 15.734], [0.502, 8.899, 14.2], [8.275, 2.125, 14.596], [8.112, 0.955, 12.15], [4.347, 8.402, 16.338], [9.648, 7.02, 14.615], [7.367, 5.2, 14.632], [2.014, 3.756, 11.884], [5.086, 1.075, 14.002]]}, "structure_after_r2SCAN": {"cell_angstrom": [10.5, 10.5, 30.0], "elements": "Si O Si O O O O Si Si Si O Si Si O O O O O Si O O O Si Si O O Si O O Si Si O Si O O O O O Si O O Si O O O O O Si Si O O O O Si Si O O O O O O Si Si O O O O Si O Si O O O Hf Hf O Hf Hf O Hf Hf O O O O O O O O O Hf Hf Hf O O O O O O O Hf Hf Hf Hf O O O O Hf O O O Hf O O Hf O O O O O Hf O O O O O Hf O O O O Hf O Hf Hf Hf Hf O O O O O Hf O La O O O O La Na O La La Na O Na La O Na O Na O O Na O La", "tags": "111110010000110110011101010101100001001110000101001011000001110010111011222111211211211111222111121211121212111112122212112122121112111112111221111111111111111111111111", "positions_angstrom": [[6.86, 6.789, 9.789], [9.631, 4.185, 14.416], [1.636, 4.603, 10.59], [1.808, 7.831, 15.851], [7.228, 0.299, 9.857], [4.228, 0.771, 5.984], [3.615, 0.023, 8.338], [9.896, 6.55, 10.056], [8.544, 1.323, 6.099], [1.654, 8.799, 6.604], [7.317, 7.693, 6.081], [6.32, 3.353, 6.136], [8.979, 3.07, 13.447], [6.897, 3.451, 10.177], [10.498, 6.438, 8.525], [9.146, 9.294, 19.576], [10.32, 7.999, 10.52], [3.289, 8.769, 6.435], [4.272, 9.977, 6.953], [6.938, 8.298, 10.271], [3.653, 0.805, 12.054], [6.374, 9.876, 12.34], [1.027, 1.058, 5.815], [5.692, 2.95, 9.177], [3.034, 5.487, 8.001], [4.869, 1.739, 9.789], [7.544, 6.204, 6.723], [9.071, 9.47, 12.305], [8.376, 9.32, 7.964], [3.886, 0.686, 10.49], [6.51, 3.678, 11.846], [3.107, 3.1, 7.11], [0.102, 6.146, 6.945], [7.594, 2.522, 5.551], [7.888, 10.376, 5.684], [1.094, 9.841, 11.916], [9.104, 5.886, 6.416], [1.35, 9.315, 8.145], [3.15, 8.435, 15.078], [9.81, 0.03, 9.891], [0.195, 5.352, 10.836], [2.081, 4.222, 7.645], [1.308, 1.248, 7.42], [0.946, 4.78, 6.638], [2.177, 1.953, 5.037], [3.031, 10.062, 14.842], [8.712, 1.345, 7.744], [6.304, 9.703, 10.765], [7.343, 9.203, 6.684], [6.665, 4.953, 6.143], [9.857, 2.366, 12.309], [1.139, 9.95, 5.557], [4.717, 9.745, 10.352], [3.986, 5.563, 9.356], [8.544, 0.18, 8.868], [5.803, 9.532, 7.076], [6.145, 2.661, 7.614], [0.892, 7.412, 6.295], [7.179, 6.339, 8.302], [8.31, 6.185, 10.399], [1.463, 3.832, 9.128], [10.21, 9.483, 11.206], [2.012, 0.276, 8.532], [4.918, 3.121, 5.299], [2.844, 5.741, 10.514], [10.025, 1.533, 5.455], [2.258, 0.867, 10.004], [10.381, 5.551, 14.851], [4.626, 4.122, 9.236], [3.613, 2.255, 5.81], [5.215, 6.544, 9.777], [1.467, 5.364, 14.573], [1.775, 9.319, 22.943], [8.781, 7.648, 24.073], [0.042, 5.211, 22.464], [2.46, 3.995, 17.738], [8.788, 2.323, 21.886], [9.419, 1.144, 16.056], [8.791, 4.222, 22.97], [5.387, 9.885, 17.012], [5.404, 7.25, 20.062], [7.032, 6.403, 24.201], [3.751, 8.451, 20.292], [7.146, 0.82, 21.716], [5.28, 1.256, 23.647], [5.894, 8.179, 18.162], [5.279, 0.62, 20.157], [4.936, 5.831, 18.62], [3.557, 3.346, 21.139], [1.84, 6.63, 18.441], [3.522, -0.08, 23.48], [7.024, -0.08, 23.491], [5.279, 7.656, 24.066], [3.415, 0.878, 21.732], [3.417, 5.846, 20.546], [3.89, 5.627, 15.84], [0.178, 0.895, 17.671], [3.534, 8.842, 24.783], [6.225, 9.913, 15.252], [8.782, 1.252, 23.663], [0.05, 0.355, 19.559], [2.078, 5.926, 16.597], [3.326, -0.082, 19.836], [3.542, 5.214, 22.463], [6.914, 8.564, 20.553], [1.781, 1.256, 23.645], [0.013, 6.222, 20.53], [1.77, 6.749, 22.266], [5.526, 6.497, 16.711], [7.051, 5.956, 20.544], [8.471, 2.745, 17.246], [6.261, 4.471, 16.624], [1.757, 2.292, 21.829], [5.292, 4.228, 22.96], [7.038, 3.271, 21.415], [0.021, -0.082, 23.49], [5.272, 6.748, 22.26], [3.532, 6.401, 24.204], [6.922, 0.449, 17.94], [0.027, 8.838, 24.791], [5.079, 1.58, 16.355], [7.302, -0.049, 19.822], [7.021, 8.841, 24.792], [8.735, 6.469, 18.492], [1.791, 4.226, 22.962], [0.032, 6.397, 24.21], [8.803, 1.46, 19.926], [7.047, 5.212, 22.463], [0.02, 3.411, 21.236], [6.794, 6.902, 15.325], [-0.008, 5.469, 16.523], [5.281, 9.321, 22.931], [6.397, 2.68, 17.368], [1.404, 9.305, 19.874], [3.798, 4.293, 19.177], [8.634, 7.347, 20.233], [5.34, 2.151, 21.707], [1.778, 7.651, 24.072], [5.317, 3.074, 18.995], [1.849, 1.466, 19.845], [0.081, 0.865, 21.689], [8.785, 6.745, 22.265], [8.775, 9.315, 22.946], [1.887, 7.361, 20.231], [3.598, -0.017, 17.899], [1.559, 1.588, 12.905], [6.146, 2.231, 12.349], [3.219, 2.634, 14.358], [3.384, 7.568, 13.725], [0.558, 1.585, 15.084], [2.506, 1.707, 16.459], [9.192, 3.588, 10.493], [5.495, 4.863, 12.144], [9.641, 4.467, 18.46], [3.539, 5.004, 13.513], [9.841, 7.942, 16.924], [7.944, 4.042, 12.572], [3.104, 8.745, 11.911], [7.748, 8.581, 14.12], [9.192, 9.771, 15.593], [0.462, 8.826, 14.117], [8.251, 1.996, 14.42], [8.048, 0.911, 12.164], [4.343, 8.207, 16.191], [9.655, 6.88, 14.384], [7.406, 4.94, 14.729], [2.027, 3.706, 11.826], [5.097, 1.002, 13.946]]}, "run_times": ["melt and quench of 2 cells with the learned potential PET-MAD, 64 runs (168 atoms): 3,001 to 10,819 s each on 4 vCPUs (AMD EPYC, Intel Xeon).", "r²SCAN relaxation, 126 runs (168 atoms): 140 to 1,086 s each on 16 vCPUs (AMD EPYC, Intel Xeon).", "HSE06 single point, 4 runs (168 atoms): 629 to 934 s each on 16 vCPUs (AMD EPYC, Intel Xeon)."]}